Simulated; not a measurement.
{"formula": "CrRuRh6", "space_group": "P4/mmm", "property": "magnetic ground state among collinear orders", "method": {"name": "r²SCAN", "program": "dft", "known_error": "On metals of V to Ni other than oxides and halides in our tests, it told rightly whether a magnet has a net moment or is an antiferromagnet in 82 of 96, made strong magnets' net moments 14% too large on average, and gave moments to 13 of 22 that have no magnetic order. Its competing phases and elements may have used any of our builds. Put on one zero, their energies agreed within 0.13 meV per atom in nine of ten, but about one magnetic run in fifty ended in another state."}, "notes": ["The moments are spins alone, and a site's is that within a sphere whose radius is about 0.4 of its atom's shortest bond.", "A label such as Rh1 counts that element's sites, in the structure's order.", "r²SCAN puts the magnetic metals Cr, Fe and Co too low in energy beside many of their compounds, so one that has been made can seem unstable, most of all where that element is among its competing phases.", "Plain r²SCAN's moments in the antiferromagnetic metals that we tested were about right where the measured ones are large, but 1 to 2 μB too high where those are about 2 μB or less. Plain r²SCAN also gives moments, small or large, to many metals that have no magnetic order."], "caution": "Some of these results are doubtful; see the notes after them.", "structure": {"cell": {"a": 5.361, "c": 3.798}, "sites": [["Cr", "1a", 0, 0, 0], ["Ru", "1c", 0.5, 0.5, 0], ["Rh", "2f", 0, 0.5, 0], ["Rh", "4k", 0.2516, 0.2516, 0.5]], "relaxed_in": "r²SCAN", "starting_structure": "a calculated one from the Alexandria database"}, "values": {"magnetic_order": "antiferromagnetic", "kind_of_order_is_decided_in_this_method": true, "net_moment_μB_per_formula_unit": 0.0, "site_moments_μB": {"Cr": [2.87, -2.87], "Ru": [0.18, -0.18], "Rh1": [0.11, -0.11], "Rh2": [0.21, -0.21, 0.0]}, "list_of_orders": [{"order": "the ground state's order (spins opposed in half of the Cr–Cr pairs at 3.81 Å and none at 5.36 Å)", "energy_meV_per_magnetic_atom": -47}, {"order": "spins opposed in all of the Cr–Cr pairs at 3.81 Å and none at 5.36 Å", "energy_meV_per_magnetic_atom": -12.7}, {"order": "parallel spins", "energy_meV_per_magnetic_atom": 0}, {"order": "spins opposed in none of the Cr–Cr pairs at 3.81 Å and half at 5.36 Å", "energy_meV_per_magnetic_atom": 11.8}]}, "ground_state": {"method": "r²SCAN", "program": "dft", "energy_above_hull_meV_per_atom": 22}, "notes_on_the_results": {"notes": ["By their coarse meshes of k-points, the list's energies can be several meV off.", "Spins are opposed in half of the Cr–Cr pairs at 3.80 Å and in none at 5.36 Å. The spins form (001) layers 3.8 Å apart, two up and two down.", "This is the lowest state found from nine collinear starts. The list's distances and energies, per Cr, are from rougher runs with fewer k-points, on the structure relaxed from parallel spins. With the two compared states relaxed and with the full k-points, this state lies 50 meV per Cr below parallel spins. The list leaves out further states, from +31 up."]}}